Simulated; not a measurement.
{"formula": "C10H12ClCuNO4", "space_group": "P-1", "property": "electric field gradients and quadrupole couplings", "method": {"name": "r²SCAN+rVV10", "program": "dft", "known_error": "In our tests on 74 crystals, none a known magnet or with a U, 83 quadrupole couplings lay typically 10% from the measured ones, but small ones can be far off, and in four salts with nearly degenerate d orbitals Fe's Mössbauer splittings were mostly 1.6 to 3 times too large."}, "notes": ["The gradients are for atoms at rest. Vzz is the tensor's principal value of largest size. A coupling is the size of eQVzz/h, for the isotope's tabulated quadrupole moment Q (Stone, IAEA, INDC(NDS)-0833, 2021). A site's number counts its element's sites in the structure's order.", "The gradients are those of the magnetic state, whose order, uneven filling of the orbitals or slight distortion can give a site a gradient or an asymmetry that the structure's symmetry forbids. Where it makes a site's atoms differ, the largest is given. An NQR line leaves out the hyperfine field of that order, which would split it.", "Our tests had no ²H, and no ¹⁴N in a molecule. Where water or a CH₃, NH₃ or NH₄ group turns, a measured coupling is an average, and can be far smaller.", "The remaining notes are on the crystal's structure and ground state.", "r²SCAN binds monovalent Cu in oxides too weakly against divalent Cu and the metal, by about 0.1 eV for each Cu atom in our test against measurement. So it makes Cu₂O unstable against CuO and Cu, though the real one is stable.", "Without a U, the gap in r²SCAN+rVV10 of a compound with moments on an open d shell can be several times too narrow.", "r²SCAN+rVV10 can choose the wrong magnetic order, or give one to a crystal that really has none."], "caution": "Some of these results are doubtful; see the notes after them.", "structure": {"cell": {"a": 7.578, "b": 7.708, "c": 10.888, "alpha": 98.07, "beta": 115.37, "gamma": 98.76}, "sites": [["N", "2i", 0.1002, 0.1277, 0.2363], ["H", "2i", -0.0173, 0.2944, 0.9486], ["H", "2i", 0.2776, 0.522, 0.5673], ["H", "2i", 0.2572, 0.867, 0.8367], ["H", "2i", 0.3179, 0.8331, 1.0082], ["H", "2i", 0.1765, 0.4889, 0.3836], ["H", "2i", 0.3243, 0.2599, -0.0065], ["H", "2i", 0.4136, 0.6387, 0.4915], ["H", "2i", 0.3647, 0.0594, 0.3517], ["H", "2i", 0.3357, 0.7361, 0.2453], ["H", "2i", 0.476, 0.8546, 0.7938], ["H", "2i", 0.5589, 0.45, 0.7238], ["H", "2i", 0.4222, 0.6356, 0.1291], ["Cu", "2i", 0.0169, 0.0356, 0.3941], ["C", "2i", -0.0042, 0.1933, 0.1261], ["C", "2i", 0.0721, 0.2426, 0.0369], ["C", "2i", 0.2096, 0.7905, 0.898], ["C", "2i", 0.1642, 0.74, 0.4848], ["C", "2i", 0.2653, 0.5873, 0.483], ["C", "2i", 0.3459, 0.2025, 0.6717], ["C", "2i", 0.2631, 0.224, 0.0626], ["C", "2i", 0.2851, 0.1118, 0.2611], ["C", "2i", 0.3724, 0.1588, 0.1781], ["C", "2i", 0.5493, 0.3282, 0.7629], ["O", "2i", 0.1142, 0.7717, 0.5812], ["O", "2i", 0.137, 0.8274, 0.3907], ["O", "2i", 0.2533, 0.1263, 0.7301], ["O", "2i", 0.2827, 0.1817, 0.5416], ["Cl", "2i", 0.2114, 0.558, 0.8432]], "relaxed_in": "r²SCAN+rVV10", "starting_structure": "a measured one from the Crystallography Open Database"}, "values": {"sites": {"N": {"Vzz_1e21_V_per_m2": -7.97, "asymmetry": 0.23, "isotope": "14N", "quadrupole_coupling_size_MHz": 3.94, "highest_NQR_line_MHz": 3.17}, "H1": {"Vzz_1e21_V_per_m2": 2.85, "asymmetry": 0.06, "isotope": "2H", "quadrupole_coupling_size_MHz": 0.197, "highest_NQR_line_MHz": 0.151}, "H2": {"Vzz_1e21_V_per_m2": 2.88, "asymmetry": 0.03, "isotope": "2H", "quadrupole_coupling_size_MHz": 0.199, "highest_NQR_line_MHz": 0.151}, "H3": {"Vzz_1e21_V_per_m2": 2.74, "asymmetry": 0.05, "isotope": "2H", "quadrupole_coupling_size_MHz": 0.189, "highest_NQR_line_MHz": 0.144}, "H4": {"Vzz_1e21_V_per_m2": 2.74, "asymmetry": 0.04, "isotope": "2H", "quadrupole_coupling_size_MHz": 0.19, "highest_NQR_line_MHz": 0.144}, "H5": {"Vzz_1e21_V_per_m2": 2.82, "asymmetry": 0.03, "isotope": "2H", "quadrupole_coupling_size_MHz": 0.195, "highest_NQR_line_MHz": 0.148}, "H6": {"Vzz_1e21_V_per_m2": 2.8, "asymmetry": 0.05, "isotope": "2H", "quadrupole_coupling_size_MHz": 0.194, "highest_NQR_line_MHz": 0.148}, "H7": {"Vzz_1e21_V_per_m2": 2.74, "asymmetry": 0.03, "isotope": "2H", "quadrupole_coupling_size_MHz": 0.19, "highest_NQR_line_MHz": 0.144}, "H8": {"Vzz_1e21_V_per_m2": 2.76, "asymmetry": 0.08, "isotope": "2H", "quadrupole_coupling_size_MHz": 0.191, "highest_NQR_line_MHz": 0.147}, "H9": {"Vzz_1e21_V_per_m2": 2.73, "asymmetry": 0.04, "isotope": "2H", "quadrupole_coupling_size_MHz": 0.189, "highest_NQR_line_MHz": 0.143}, "H10": {"Vzz_1e21_V_per_m2": 2.9, "asymmetry": 0.07, "isotope": "2H", "quadrupole_coupling_size_MHz": 0.201, "highest_NQR_line_MHz": 0.154}, "H11": {"Vzz_1e21_V_per_m2": 2.83, "asymmetry": 0.04, "isotope": "2H", "quadrupole_coupling_size_MHz": 0.195, "highest_NQR_line_MHz": 0.148}, "H12": {"Vzz_1e21_V_per_m2": 2.82, "asymmetry": 0.02, "isotope": "2H", "quadrupole_coupling_size_MHz": 0.195, "highest_NQR_line_MHz": 0.147}, "Cu": {"Vzz_1e21_V_per_m2": -16.2, "asymmetry": 0.02, "Vzz_axis": "at 86° to its shortest bond (to O)", "isotope": "63Cu", "quadrupole_coupling_size_MHz": 86.4, "highest_NQR_line_MHz": 43.2}, "C1": {"Vzz_1e21_V_per_m2": 2.52, "asymmetry": 0.66}, "C2": {"Vzz_1e21_V_per_m2": 2.89, "asymmetry": 0.13}, "C3": {"Vzz_1e21_V_per_m2": 4.66, "asymmetry": 0.3}, "C4": {"Vzz_1e21_V_per_m2": 3.97, "asymmetry": 0.54}, "C5": {"Vzz_1e21_V_per_m2": 1.09, "asymmetry": 0.39}, "C6": {"Vzz_1e21_V_per_m2": 3.88, "asymmetry": 0.48}, "C7": {"Vzz_1e21_V_per_m2": 3.97, "asymmetry": 0.0}, "C8": {"Vzz_1e21_V_per_m2": 3.2, "asymmetry": 0.73}, "C9": {"Vzz_1e21_V_per_m2": 3.04, "asymmetry": 0.05}, "C10": {"Vzz_1e21_V_per_m2": 0.97, "asymmetry": 0.41}, "O1": {"Vzz_1e21_V_per_m2": 10.4, "asymmetry": 0.95, "isotope": "17O", "quadrupole_coupling_size_MHz": 6.47, "highest_NQR_line_MHz": 1.73}, "O2": {"Vzz_1e21_V_per_m2": 10.1, "asymmetry": 0.79, "isotope": "17O", "quadrupole_coupling_size_MHz": 6.25, "highest_NQR_line_MHz": 1.71}, "O3": {"Vzz_1e21_V_per_m2": 9.91, "asymmetry": 0.9, "isotope": "17O", "quadrupole_coupling_size_MHz": 6.13, "highest_NQR_line_MHz": 1.65}, "O4": {"Vzz_1e21_V_per_m2": 10.3, "asymmetry": 0.93, "isotope": "17O", "quadrupole_coupling_size_MHz": 6.39, "highest_NQR_line_MHz": 1.71}, "Cl": {"Vzz_1e21_V_per_m2": 36.2, "asymmetry": 0.03, "isotope": "35Cl", "quadrupole_coupling_size_MHz": 71.4, "highest_NQR_line_MHz": 35.7}}}, "ground_state": {"method": "r²SCAN+rVV10", "program": "dft", "energy_above_hull_meV_per_atom": 219, "magnetic_order": "antiferromagnetic"}, "notes_on_the_results": {"notes": ["By Löwdin's projections, Cu's d orbitals hold 9.29 electrons, and dxy + dx²−y² − (dxz + dyz)/2 − dz² is −0.59, with z along the axis of Vzz. These counts move charge from anions to cations, so they compare only between sites with like neighbours, and to about 0.03 electron. A positive imbalance makes Vzz more positive, but uneven p orbitals, which aren't counted, often outweigh it.", "Where the asymmetry is near 1, Vzz's sign and axis say little.", "The remaining notes are on the crystal's structure and ground state.", "The crystal's relaxation moved far from the starting structure.", "Its volume ends 10% smaller than in the measured structure from which it began. The calculation leaves out thermal and zero-point expansion."]}, "run_times": {"this_property": ["r²SCAN+rVV10 single point with electric field gradients (58 atoms, 75 k-points, spin-polarised): 3.5 min on 16 vCPUs (Intel Xeon).", "r²SCAN+rVV10 single point (58 atoms, 75 k-points, spin-polarised): 4.2 min on 16 vCPUs (Intel Xeon).", "Together these used 2.1 vCPU-hours."]}}